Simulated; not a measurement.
{"formula": "BaMg2Se3", "space_group": "Immm", "property": "Bader charges", "method": {"name": "r²SCAN+rVV10, with Bader's analysis of the density", "program": "our DFT code", "known_error": "In our tests on over 100 crystals, our DFT code's and VASP's mean charges of an element differed by 0.01 e in the median, and by about 0.3 e at most, in perchlorates, where our DFT code's match a calculation with all the electrons."}, "notes": ["Sites are numbered by element in the order of the structure's list, and are given only where an element's atoms differ by 0.05 e or more.", "A Bader charge is not an oxidation state: in a salt it's usually smaller, and in an alloy it also counts how the atoms share the space.", "Our own script averages the atoms' charges, and gives any maximum of the density on a bond between two like atoms of a non-metal or metalloid to those atoms.", "The remaining notes are on the crystal's structure and ground state.", "The gap in r²SCAN+rVV10 is typically 20 to 30% too narrow, by our tests."], "values": {"mean_charges_e": {"Ba": 1.49, "Mg": 1.67, "Se": -1.61}, "charges_of_unlike_sites_e": {"Se1": -1.56, "Se2": -1.63}, "mean_basin_volumes_Å3": {"Ba": 27.8, "Mg": 6.3, "Se": 38.7}}, "structure": {"cell": {"a": 4.222, "b": 5.46, "c": 13.593}, "sites": [["Ba", "2a", 0, 0, 0], ["Mg", "4i", 0, 0, 0.31], ["Se", "2c", 0.5, 0.5, 0], ["Se", "4j", 0.5, 0, 0.1963]], "relaxed_in": "r²SCAN+rVV10", "starting_structure": "a calculated one from the Alexandria database"}, "ground_state": {"method": "r²SCAN+rVV10", "program": "our DFT code", "energy_above_hull_meV_per_atom": 34, "magnetic_order": "none"}, "run_times": {"this_property": ["Our DFT code, r²SCAN+rVV10 single point with Bader charges (6 atoms, 240 k-points): 13 s on 4 vCPUs (AMD EPYC)."]}}